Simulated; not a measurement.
{"formula": "Cu2In2Te3S", "space_group": "C2", "property": "vacancy", "of": {"defect": "S vacancy", "charge": 0}, "method": {"name": "r²SCAN+rVV10 supercell, relaxed in a fixed cell", "program": "dft", "known_error": "In 25 pure metals the vacancy's energy was 0.3 eV from the measured one on average and up to 1.1 eV off, and five vacancies other than O's in compounds with a gap were 0.2 to 1.1 eV too low; no alloy or metallic compound was checked, and of magnetic compounds only two oxides, whose O vacancies were 0.3 and 0.9 eV too high."}, "notes": ["It is in a supercell of 64 atoms that repeats every 12.1 Å.", "In the compound the chemical potential of S is at most its element's, and wherever it is lower, the vacancy costs less by as much.", "Only the neutral defect was calculated, though in a crystal with a gap a charged one may cost less.", "The values leave out spin–orbit coupling.", "The remaining notes are on the crystal's structure and ground state.", "r²SCAN+rVV10 puts Cu's and Ag's filled d levels too high, so such a compound's gap is typically 0.6 to 1.1 eV too narrow, and can close.", "With spin–orbit coupling a gap in r²SCAN+rVV10 is usually too narrow, so it needn't be nearer the real one than the gap without."], "values": {"formation_energy_with_its_atom_put_in_its_element_eV": 2.54, "the_same_with_no_atom_moved_eV": 3.6, "element_as": "orthorhombic S₈ (space group Fddd)", "change_of_net_moment_muB": 0.0}, "structure": {"cell": {"a": 13.473, "b": 6.014, "c": 6.04, "beta": 116.6}, "sites": [["Cu", "4c", 0.1131, 0, 0.8351], ["In", "4c", 0.1203, 0.4564, 0.3844], ["Te", "2a", 0, 0.759, 0], ["Te", "4c", 0.2492, 0.7257, 0.7884], ["S", "2b", 0, 0.2036, 0.5]], "relaxed_in": "r²SCAN+rVV10", "starting_structure": "a calculated one from the Open Quantum Materials Database"}, "ground_state": {"method": "r²SCAN+rVV10", "program": "dft", "energy_above_hull_meV_per_atom": 20, "magnetic_order": "none"}, "notes_on_the_results": {"notes": ["Relaxing moves the nearest atoms: 2 Cu by 0.77 Å outwards; 2 In by 0.52 Å inwards. The only distance that shortens by 0.4 Å or more, to under 3.6 Å, is In–In, from 4.06 to 3.00 Å.", "The crystal's gap in r²SCAN+rVV10 is 0.43 eV, and the vacancy leaves no level deep in it, and no free electrons or holes. Its filled levels lie in the valence band or near it, so any electrons that it frees lie that low, which doesn't rule out a deep donor.", "A learned potential (PET-OMat) gave DFT its first guess. It also pushed the atoms around this vacancy to look for other minima, and the lowest that it reached in that way led DFT to a higher form. DFT also started from the undistorted crystal, and that gave the form that counts. Also relaxed: the same site from its first guess, 0.07 eV higher (its largest move is Cu's 0.69 Å and its shortest new contact is Cu–Cu at 2.62 Å); the same site from a pushed guess, 0.09 eV higher (its largest move is Cu's 0.73 Å and its shortest new contact is Cu–In at 2.82 Å)."]}, "run_times": {"this_property": ["The learned potential PET-OMat, relaxations of a supercell with a vacancy (63 atoms, 1 defect position): 63 s on 16 vCPUs (AMD EPYC).", "r²SCAN+rVV10 relaxation in a fixed cell, 4 runs (8 k-points): from 37 s (63 atoms, 4 steps) to 1.8 min (63 atoms, 5 steps) on 16 vCPUs, summing to 5.8 min.", "r²SCAN+rVV10 single point, 10 runs (63 atoms): from 42 s (8 k-points) to 3.6 min (3×3×3 k-mesh) on 16 vCPUs (Intel Xeon), summing to 23 min.", "r²SCAN+rVV10 single point, 2 runs (8 atoms): 22 s (64 k-points) and 55 s (216 k-points) on 4 vCPUs (Intel Xeon).", "Together these used 8.1 vCPU-hours.", "Its runs, timed or not, include those on the perfect crystal, but not any shared ones behind its element's energy."]}}